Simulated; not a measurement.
{"formula": "LaBi2O4At", "space_group": "P4/mmm", "property": "spin–orbit splittings at the band edges", "method": {"name": "r²SCAN with spin–orbit coupling", "program": "dft", "known_error": "In our tests on 11 semiconductors with no atom heavier than tellurium, r²SCAN's split-off energies were typically 5% under the measured ones (in Carrier and Wei, arXiv:cond-mat/0403409), while its gaps are usually too narrow, and its spin splittings have had only one test against measurement (Sakano et al., arXiv:1205.3005)."}, "notes": ["The bands, and so the gap, were made self-consistent with spin–orbit coupling, with no atom moved.", "The crystal has an inversion, which with time reversal keeps every level twofold, so no band's spins are split.", "The remaining notes are on the crystal's structure and ground state.", "Nearly all the compounds of At from which the hull is built are copies of like elements' compounds, so a missing competing phase is likelier than usual.", "Spin–orbit coupling, left out unless a result names it, is strong in At. In our r²SCAN tests it raised four astatides' formation energies by 0.2 eV per At atom, lowered KAtF₄'s by as much, and narrowed the astatides' gaps by up to 0.9 eV.", "The ground state's two gaps alone don't show whether spin–orbit coupling has inverted the bands.", "With spin–orbit coupling a gap in r²SCAN is usually too narrow, unless the bands are inverted, so it needn't be nearer the real one than the gap without."], "caution": "Some of these results are doubtful; see the notes after them.", "values": {"r²SCAN_gap_without_the_coupling_eV": 0.84, "r²SCAN_gap_with_the_coupling_eV": 0.28, "valence_top_at": "Γ", "conduction_bottom_at": "Γ", "valence_spin_splitting_meV": 0, "valence_spin_splitting_coefficient_α_eV_Å": 0, "conduction_spin_splitting_meV": 0, "conduction_spin_splitting_coefficient_α_eV_Å": 0}, "structure": {"cell": {"a": 4.023, "c": 9.943}, "sites": [["La", "1a", 0, 0, 0], ["Bi", "2h", 0.5, 0.5, 0.2558], ["O", "4i", 0, 0.5, 0.1511], ["At", "1b", 0, 0, 0.5]], "relaxed_in": "r²SCAN", "starting_structure": "a guess, made by putting other elements into another crystal's structure, with its cell estimated from like compounds, by learned potentials and a fit to DFT's volumes"}, "ground_state": {"method": "r²SCAN", "program": "dft", "energy_above_hull_meV_per_atom": 0, "magnetic_order": "none"}, "notes_on_the_results": {"notes": ["In so narrow a gap the coupling may have inverted the bands, which this calculation doesn't check.", "Without the coupling, the valence edge at X has three levels within 1.49 eV. With it, the second pair of levels there lies 1.11 eV lower than the first, and the third 1.86 eV lower. The closest fit to one threefold level has a split-off energy of 833 meV. That doesn't count as a value, since levels so far apart may be unrelated, and fit by chance.", "Without the coupling, the conduction edge isn't a threefold level that lies clear of the other bands, so it gets no split-off energy.", "The remaining notes are on the crystal's structure and ground state.", "At its size, the gap in r²SCAN is typically 20 to 40% too narrow, by our tests, and can be under half the real one."]}, "run_times": {"this_property": ["r²SCAN+SOC single point with band energies (8 atoms, 100 k-points, with a search for the band edges over many further k-points): 58 s on 16 vCPUs (Intel Xeon)."]}}